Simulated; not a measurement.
{"formula": "Au3SnBi", "space_group": "P2_1/c", "property": "Bader charges", "method": {"name": "r²SCAN, with Bader's analysis of the density", "program": "our DFT code", "known_error": "In our tests on over 100 crystals, our DFT code's and VASP's mean charges of an element differed by 0.01 e in the median, and by about 0.3 e at most, in perchlorates, where our DFT code's match a calculation with all the electrons."}, "notes": ["Sites are numbered by element in the order of the structure's list, and are given only where an element's atoms differ by 0.05 e or more.", "A Bader charge is not an oxidation state: in a salt it's usually smaller, and in an alloy it also counts how the atoms share the space.", "Our own script averages the atoms' charges, and gives any maximum of the density on a bond between two like atoms of a non-metal or metalloid to those atoms.", "Electrons between the atoms, as in an electride, count as an atom's unless the density has a maximum there.", "The values leave out spin–orbit coupling."], "structure": {"cell": {"a": 9.572, "b": 6.529, "c": 7.725, "beta": 107.84}, "sites": [["Au", "4e", 0.1062, 0.1673, 0.0508], ["Au", "4e", 0.2316, 0.0053, 0.4048], ["Au", "4e", 0.3413, 0.6252, 0.6156], ["Sn", "4e", 0.4641, 0.2549, 0.5643], ["Bi", "4e", 0.1158, 0.5934, 0.221]], "relaxed_in": "r²SCAN", "starting_structure": "a calculated one from the Alexandria database"}, "values": {"mean_charges_e": {"Au": -0.47, "Sn": 0.78, "Bi": 0.63}, "charges_of_unlike_sites_e": {"Au1": -0.35, "Au2": -0.42, "Au3": -0.64}, "mean_basin_volumes_Å3": {"Au": 22.8, "Sn": 22.3, "Bi": 24.1}}, "ground_state": {"method": "r²SCAN", "program": "our DFT code", "energy_above_hull_meV_per_atom": 58, "magnetic_order": "none"}, "run_times": {"this_property": ["Our DFT code, r²SCAN single point with Bader charges (20 atoms, 200 k-points): 62 s on 16 vCPUs (Intel Xeon)."]}}